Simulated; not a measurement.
{"formula": "PtSnSe", "space_group": "Pca2_1", "property": "surface energy and band edges", "of": {"face": "(0 1 0)", "termination": "Se, with Pt at 0.74 Å beneath it as cut"}, "method": {"name": "r²SCAN on a slab, with HSE06 for the band edges that are marked so", "program": "dft", "known_error": "In our tests on ten faces, ionisation energies were on average 0.4 eV off in HSE06 and 0.8 in r²SCAN, and up to 1.1 and 1.7 too low (MgO), and seven faces' affinities 0.3 and 0.4 eV off on average, and up to 0.9 and 1.2; the surface energy is untested."}, "notes": ["The cut breaks 10.1 Pt–Se (2.61 Å) bonds per nm², for the two new faces together.", "The slab is bare and stoichiometric. A learned potential (PET-OMat) chose its cut and starting positions, from which r²SCAN relaxed it, with its middle held. A reconstruction may have been missed.", "The values leave out spin–orbit coupling."], "caution": "The crystal's structure or ground state is in some doubt; see the notes after the results.", "values": {"surface_energy_J_per_m2": 0.57, "ionisation_energy_eV": 5.62, "electron_affinity_eV": 5.18, "ionisation_energy_hse06_eV": 5.77, "electron_affinity_hse06_eV": 5.12, "gap_at_face_eV": 0.44, "tensile_surface_stress_averaged_over_directions_N_per_m": 0.5, "outer_atoms_move_out_from_slab_middle_A": {"Se": -0.03}}, "structure": {"cell": {"a": 6.319, "b": 6.335, "c": 6.297}, "sites": [["Pt", "4a", 0.0009, 0.2457, 0], ["Sn", "4a", 0.1207, 0.6276, 0.1201], ["Se", "4a", 0.1223, 0.1286, 0.3783]], "relaxed_in": "r²SCAN", "starting_structure": "a calculated one from the Materials Cloud three-dimensional crystals database, as copied in the data set Massive Atomic Diversity", "slab": {"atoms": 36, "thickness_A": 19.0, "surface_cell": {"a": 6.3, "b": 6.32, "gamma": 90.0}}}, "ground_state": {"method": "r²SCAN", "program": "dft", "energy_above_hull_meV_per_atom": 0, "magnetic_order": "none"}, "notes_on_the_results": {"notes": ["The remaining notes are on the crystal's structure and ground state.", "In r²SCAN, a gap as narrow as this crystal's is often half the real one, or less."]}, "run_times": {"this_property": ["The learned potential PET-OMat, first guess at the structure, which DFT may not use (12 atoms): 8 s on 4 vCPUs (AMD EPYC).", "The learned potential PET-OMat, screening and relaxations of candidate slabs, 3 runs (at most 128 atoms): from 67 s (1 face) to 3.8 min (12 faces) on 16 vCPUs, summing to 7.2 min.", "r²SCAN relaxation in a fixed cell, 8 runs (cell with vacuum): from 32 s (24 atoms, 16 k-points, 5 steps) to 6.0 min (72 atoms, 18 k-points, 7 steps) on 16 vCPUs (AMD EPYC), summing to 17 min.", "r²SCAN single point, 5 runs: from 22 s (24 atoms, 9 k-points, cell with vacuum) to 57 s (24 atoms, 25 k-points, cell with vacuum) on 4 vCPUs (AMD EPYC), summing to 3.5 min.", "r²SCAN single point, 12 runs: from 29 s (36 atoms, 25 k-points, cell with vacuum) to 5.0 min (72 atoms, 36 k-points, cell with vacuum) on 16 vCPUs (AMD EPYC), summing to 24 min.", "r²SCAN single point with band energies (36 atoms, 25 k-points, bands at 16 k-points, cell with vacuum): 67 s on 16 vCPUs (AMD EPYC).", "r²SCAN single point with band energies, 2 runs (12 atoms, bands at 1 k-point): 13 s (54 k-points) and 39 s (5×5×5 k-mesh) on 4 vCPUs (AMD EPYC).", "HSE06 single point with band energies, 2 runs (12 atoms, 54 k-points): 43 s (bands at 1 k-point) and 66 s (bands at 6 k-points) on 16 vCPUs (AMD EPYC).", "HSE06 single point (12 atoms, 54 k-points): 62 s on 16 vCPUs (AMD EPYC).", "HSE06 single point, 3 runs (cell with vacuum): from 49 s (24 atoms, 9 k-points) to 11 min (48 atoms, 8 k-points) on 16 vCPUs (AMD EPYC), summing to 14 min.", "Together these used 18 vCPU-hours.", "These runs were for 4 cuts of its faces together."]}}